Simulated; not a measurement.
{"formula": "Zr3(AsO4)4(O2)2", "space_group": "P-1", "property": "electric field gradients and quadrupole couplings", "method": {"name": "r²SCAN", "program": "dft", "known_error": "In our tests on 74 crystals, none a known magnet or with a U, 83 quadrupole couplings lay typically 10% from the measured ones, but small ones can be far off, and in four salts with nearly degenerate d orbitals Fe's Mössbauer splittings were mostly 1.6 to 3 times too large."}, "notes": ["The gradients are for atoms at rest. Vzz is the tensor's principal value of largest size. A coupling is the size of eQVzz/h, for the isotope's tabulated quadrupole moment Q (Stone, IAEA, INDC(NDS)-0833, 2021). A site's number counts its element's sites in the structure's order.", "The gradients are those of the magnetic state, whose order, uneven filling of the orbitals or slight distortion can give a site a gradient or an asymmetry that the structure's symmetry forbids. Where it makes a site's atoms differ, the largest is given. An NQR line leaves out the hyperfine field of that order, which would split it.", "The remaining notes are on the crystal's structure and ground state.", "Where the moments lie on non-metals, the gap in r²SCAN can be far narrower than a hybrid functional's.", "r²SCAN can choose the wrong magnetic order, or give one to a crystal that really has none."], "structure": {"cell": {"a": 5.564, "b": 8.879, "c": 9.444, "alpha": 111.51, "beta": 90.56, "gamma": 90.64}, "sites": [["Zr", "1a", 0, 0, 0], ["Zr", "2i", 0.2748, 0.7251, 0.4235], ["As", "2i", 0.2065, 0.3115, 0.3444], ["As", "2i", 0.2393, 0.1339, 0.7073], ["O", "2i", 0.0236, 0.2626, 0.704], ["O", "2i", 0.0712, 0.6738, 0.5866], ["O", "2i", 0.182, 0.0812, 0.8601], ["O", "2i", 0.1955, 0.1546, 0.1732], ["O", "2i", 0.2363, 0.9674, 0.5506], ["O", "2i", 0.2647, 0.6471, 0.9335], ["O", "2i", 0.2856, 0.79, 0.96], ["O", "2i", 0.2869, 0.4754, 0.3074], ["O", "2i", 0.4101, 0.2716, 0.4557], ["O", "2i", 0.4905, 0.7742, 0.2637]], "relaxed_in": "r²SCAN", "starting_structure": "a calculated one from the Alexandria database"}, "values": {"sites": {"Zr1": {"Vzz_1e21_V_per_m2": 35.0, "asymmetry": 0.05, "isotope": "91Zr", "quadrupole_coupling_size_MHz": 149, "highest_NQR_line_MHz": 44.6}, "Zr2": {"Vzz_1e21_V_per_m2": 2.28, "asymmetry": 0.38, "isotope": "91Zr", "quadrupole_coupling_size_MHz": 9.7, "highest_NQR_line_MHz": 2.83}, "As1": {"Vzz_1e21_V_per_m2": 4.85, "asymmetry": 0.31, "Vzz_axis": "towards a neighbouring O", "isotope": "75As", "quadrupole_coupling_size_MHz": 36.4, "highest_NQR_line_MHz": 18.5}, "As2": {"Vzz_1e21_V_per_m2": 5.41, "asymmetry": 0.2, "Vzz_axis": "towards a neighbouring O", "isotope": "75As", "quadrupole_coupling_size_MHz": 40.7, "highest_NQR_line_MHz": 20.5}, "O1": {"Vzz_1e21_V_per_m2": 12.9, "asymmetry": 0.04, "isotope": "17O", "quadrupole_coupling_size_MHz": 7.98, "highest_NQR_line_MHz": 2.39}, "O2": {"Vzz_1e21_V_per_m2": 13.3, "asymmetry": 0.13, "isotope": "17O", "quadrupole_coupling_size_MHz": 8.26, "highest_NQR_line_MHz": 2.47}, "O3": {"Vzz_1e21_V_per_m2": 11.2, "asymmetry": 0.36, "isotope": "17O", "quadrupole_coupling_size_MHz": 6.93, "highest_NQR_line_MHz": 2.03}, "O4": {"Vzz_1e21_V_per_m2": 11.3, "asymmetry": 0.36, "isotope": "17O", "quadrupole_coupling_size_MHz": 7.02, "highest_NQR_line_MHz": 2.06}, "O5": {"Vzz_1e21_V_per_m2": 13.3, "asymmetry": 0.07, "isotope": "17O", "quadrupole_coupling_size_MHz": 8.22, "highest_NQR_line_MHz": 2.46}, "O6": {"Vzz_1e21_V_per_m2": 14.3, "asymmetry": 0.15, "isotope": "17O", "quadrupole_coupling_size_MHz": 8.83, "highest_NQR_line_MHz": 2.64}, "O7": {"Vzz_1e21_V_per_m2": 15.3, "asymmetry": 0.11, "isotope": "17O", "quadrupole_coupling_size_MHz": 9.5, "highest_NQR_line_MHz": 2.84}, "O8": {"Vzz_1e21_V_per_m2": 12.9, "asymmetry": 0.09, "isotope": "17O", "quadrupole_coupling_size_MHz": 7.99, "highest_NQR_line_MHz": 2.39}, "O9": {"Vzz_1e21_V_per_m2": 13.2, "asymmetry": 0.03, "isotope": "17O", "quadrupole_coupling_size_MHz": 8.2, "highest_NQR_line_MHz": 2.46}, "O10": {"Vzz_1e21_V_per_m2": 13.0, "asymmetry": 0.1, "isotope": "17O", "quadrupole_coupling_size_MHz": 8.04, "highest_NQR_line_MHz": 2.41}}}, "ground_state": {"method": "r²SCAN", "program": "dft", "energy_above_hull_meV_per_atom": 74, "magnetic_order": "antiferromagnetic"}, "notes_on_the_results": {"notes": ["By Löwdin's projections, As1's p orbital along the axis of Vzz holds 0.65 electrons, and the two across it 0.65 each on average; As2's p orbital along the axis of Vzz holds 0.65 electrons, and the two across it 0.65 each on average. These counts move charge from anions to cations, so they compare only between sites with like neighbours, and to about 0.03 electron. In our tests an imbalance of under 0.2 electron followed the gradient poorly."]}, "run_times": {"this_property": ["r²SCAN single point with electric field gradients (27 atoms, 96 k-points, spin-polarised): 94 s on 16 vCPUs (AMD EPYC).", "r²SCAN single point (27 atoms, 96 k-points, spin-polarised): 98 s on 16 vCPUs (AMD EPYC).", "Together these used 51 vCPU-minutes."]}}